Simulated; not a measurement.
{"formula": "Sr5Pt2Zn5", "space_group": "C2/m", "property": "relaxed structure and formation energy", "method": {"name": "r²SCAN", "program": "our DFT code", "known_error": "On alloys and other crystals with few anions or none in our tests, it missed measured formation enthalpies by 0.05 eV per atom and volumes by 1.5% on average. Its competing phases and elements may have used any of our builds. Put on one zero, their energies agreed within 0.13 meV per atom in nine of ten, but about one magnetic run in fifty ended in another state."}, "notes": ["A learned potential took the relaxation's first steps, and DFT finished it. No distortion of lower symmetry was looked for, except any that an order of spins or orbitals brings, so the crystal may be unstable against one.", "The values with spin–orbit coupling rest on a further run, with no atom moved. All the others leave it out. In our tests on six compounds, our DFT code and VASP differed by 0.01 eV per atom on average in the coupling's effect on the formation energy.", "The hull is built from a list of measured and predicted phases of these elements, in the same method. Most of those were relaxed by a learned potential and then loosely by DFT, which in a few left the potential's cell as it was.", "In our tests the cohesive energies of 22 transition metals missed by 0.4 eV per atom on average, and a compound carries its elements' errors in proportion.", "The states at the Fermi level are averaged over about 0.1 eV.", "A label such as Sr1 counts that element's sites, in the structure's order.", "The formation energy is relative to fcc Sr (ferromagnetic in r²SCAN, unlike the real metal; the moments lower that metal by about 8 meV per Sr atom), fcc Pt and hcp Zn.", "Our list of phases has no other structure of this formula, so none was compared."], "values": {"formation_energy_eV_per_atom": -0.468, "energy_above_hull_meV_per_atom": 42, "cohesive_energy_eV_per_atom": 2.78, "band_gap_eV": 0.0, "states_at_fermi_level_per_eV_per_atom": 0.58, "unenhanced_sommerfeld_coefficient_mJ_per_K2_per_mol_of_atoms": 1.37, "density_g_per_cm3": 5.86, "volume_Å3_per_atom": 27.29, "magnetic_order": "none", "formation_energy_with_spin_orbit_eV_per_atom": -0.453, "band_gap_with_spin_orbit_eV": 0.0, "states_at_fermi_level_with_spin_orbit_per_eV_per_atom": 0.59, "dimensions_of_bonding": 3, "is_polar": false, "nearest_neighbours_Å": {"Pt–Zn": 2.54, "Zn–Zn": 2.86, "Sr–Pt": 3.16, "Sr–Zn": 3.19}, "neighbours": {"Sr1": "4 Pt at 3.26 Å and 6 Zn (2 at 3.36 and 4 at 3.40 Å)", "Sr2": "3 Pt (1 at 3.16 and 2 at 3.24 Å), 7 Zn at 3.23 to 3.49 Å and 1 Sr at 3.76 Å", "Sr3": "7 Zn at 3.19 to 3.69 Å, 1 Pt at 3.23 Å and 1 Sr at 3.76 Å", "Pt": "3 Zn (1 at 2.54 and 2 at 2.56 Å) and 6 Sr at 3.16 to 3.26 Å", "Zn1": "2 Zn at 2.86 Å (180° apart) and 8 Sr (4 at 3.49 and 4 at 3.69 Å)", "Zn2": "2 Pt at 2.56 Å (115° apart), 1 Zn at 2.86 Å and 6 Sr at 3.19 to 3.36 Å", "Zn3": "1 Pt at 2.54 Å and 7 Sr at 3.24 to 3.45 Å"}, "lowest_mixture_of_other_formulas": [{"formula": "Sr2PtZn", "space_group": "P2_1/m", "share_of_atoms": 0.667, "formation_energy_eV_per_atom": -0.639, "structure_is_by_analogy": true}, {"formula": "SrZn5", "space_group": "Pnma", "share_of_atoms": 0.167, "formation_energy_eV_per_atom": -0.26, "structure_is_from": "the Materials Project"}, {"formula": "SrZn2", "space_group": "Imma", "share_of_atoms": 0.167, "formation_energy_eV_per_atom": -0.246, "structure_is_from": "the Materials Project"}], "energy_above_that_mixture_meV_per_atom": 42}, "structure": {"cell": {"a": 16.338, "b": 4.315, "c": 11.958, "beta": 129.03}, "sites": [["Sr", "2a", 0, 0, 0], ["Sr", "4i", 0.3002, 0, 0.4143], ["Sr", "4i", 0.381, 0, 0.1812], ["Pt", "4i", 0.3896, 0, 0.7379], ["Zn", "2c", 0, 0, 0.5], ["Zn", "4i", 0.0662, 0, 0.3287], ["Zn", "4i", 0.294, 0, 0.8426]], "relaxed_in": "r²SCAN", "before_relaxation": {"source": "a calculated one from the Alexandria database", "space_group": "C2/m", "cell": {"a": 16.432, "b": 4.352, "c": 12.111, "beta": 129.36}, "sites": [["Sr", "2a", 0, 0, 0], ["Sr", "4i", 0.3005, 0, 0.4156], ["Sr", "4i", 0.3806, 0, 0.1792], ["Pt", "4i", 0.3892, 0, 0.7387], ["Zn", "2c", 0, 0, 0.5], ["Zn", "4i", 0.0655, 0, 0.3277], ["Zn", "4i", 0.2918, 0, 0.8422]]}}, "notes_on_the_results": {"notes": ["The relaxed crystal is itself among the listed phases, one from Alexandria.", "No lower state came from starting with parallel spins."]}, "run_times": {"relaxation_and_ground_state": ["The learned potential PET-MAD, first guess at the structure, which DFT may not use (12 atoms): 19 s on 4 vCPUs (AMD EPYC).", "Our DFT code, r²SCAN single point, 2 runs (12 atoms): 13 s (108 k-points, light settings) and 38 s (36 k-points, spin-polarised) on 4 vCPUs (AMD EPYC).", "Our DFT code, r²SCAN single point, 3 runs (12 atoms): from 11 s (288 k-points) to 12 s (108 k-points, spin-polarised, light settings) on 16 vCPUs (AMD EPYC), summing to 34 s.", "Our DFT code, r²SCAN relaxation, 2 runs (12 atoms): 19 s (120 k-points, 5 steps) and 22 s (288 k-points, 4 steps) on 16 vCPUs (AMD EPYC).", "Our DFT code, r²SCAN single point with band energies (12 atoms, 135 k-points, bands at 180 k-points): 26 s on 16 vCPUs (AMD EPYC).", "Our DFT code, r²SCAN single point with density of states (12 atoms, 81 k-points, 648-point k-mesh for the density of states): 15 s on 16 vCPUs (AMD EPYC).", "Our DFT code, r²SCAN+SOC single point with density of states (12 atoms, 81 k-points, 648-point k-mesh for the density of states): 56 s on 16 vCPUs (AMD EPYC).", "Together these used 51 vCPU-minutes."]}}